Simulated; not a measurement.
{"formula": "AgCuAl2S4", "space_group": "I-42m", "property": "Seebeck coefficient against doping and temperature", "of": {"carriers": "electrons"}, "method": {"name": "Boltzmann equation at a constant relaxation time, on HSE06's bands with spin–orbit coupling, as our own script fitted them to its levels and r²SCAN's", "program": "The DFT code and BoltzTraP2 26.3.1", "known_error": "In our only tests with gaps over 1 eV in r²SCAN, on three oxides and TiCoSb, whose gaps reach 2.2 eV, it fell short of all 14 measured coefficients, typically by a third."}, "notes": ["BoltzTraP2 interpolated the bands from 127 k-points that symmetry leaves distinct, and misses further points near the edges by about 1 meV.", "Each mass is that of one parabolic band with as many electrons and the same conductivity or Seebeck coefficient.", "The values without an axis are for grains of all orientations side by side.", "While one sign of carrier conducts, the coefficient depends on how the relaxation time changes with energy, and not on its length. The second set of values has scattering in proportion to the density of states, which in doped crystals missed measurements by more, nearly always falling short, and sometimes had the wrong sign.", "Doping only moves the Fermi level in the static crystal's bands, which is crude at 10²¹ per cm³. Phonon drag and polarons are left out, and whether the crystal can be so doped or so heated isn't calculated.", "The remaining notes are on the crystal's structure and ground state.", "r²SCAN puts Cu's and Ag's filled d levels too high, so such a compound's gap is typically 0.6 to 1.1 eV too narrow, and can close."], "caution": "Some of these results are doubtful; see the notes after them.", "values": {"net_doping_per_cm3": [1e+18, 1e+19, 1e+20, 1e+21], "seebeck_coefficient_microvolt_per_K": {"300 K": [-318, -139, -37, null], "600 K": [-408, -218, -73, null], "900 K": [-463, -269, -108, null]}, "seebeck_coefficient_with_scattering_by_density_of_states_microvolt_per_K": {"300 K": [-268, -101, -17, null], "600 K": [-356, -169, -37, null], "900 K": [-407, -214, -56, null]}, "seebeck_coefficient_by_axis_microvolt_per_K": {"a": {"300 K": [-318, -139, -37, null], "600 K": [-408, -217, -73, null], "900 K": [-463, -269, -108, null]}, "c": {"300 K": [-318, -140, -38, null], "600 K": [-408, -218, -74, null], "900 K": [-464, -270, -109, null]}}, "conductivity_over_relaxation_time_1e18_per_ohm_m_s": {"300 K": [0.11, 1.1, 9.1, null], "600 K": [0.1, 1.0, 8.9, null], "900 K": [0.098, 0.96, 8.5, null]}, "conductivity_over_relaxation_time_by_axis_1e18_per_ohm_m_s": {"a": {"300 K": [0.12, 1.2, 10, null], "600 K": [0.11, 1.1, 9.7, null], "900 K": [0.11, 1.1, 9.3, null]}, "c": {"300 K": [0.088, 0.86, 7.4, null], "600 K": [0.083, 0.82, 7.2, null], "900 K": [0.079, 0.78, 7.0, null]}}, "fermi_level_above_the_conduction_band_bottom_eV": {"300 K": [-0.03, 0.06, 0.28, null], "600 K": [-0.11, 0.02, 0.27, null], "900 K": [-0.22, -0.03, 0.25, null]}, "conductivity_mass_in_electron_masses": {"300 K": [0.26, 0.27, 0.31, null], "600 K": [0.27, 0.28, 0.32, null], "900 K": [0.29, 0.29, 0.33, null]}, "seebeck_mass_in_electron_masses": {"300 K": [0.25, 0.26, 0.27, null], "600 K": [0.26, 0.26, 0.27, null], "900 K": [0.26, 0.27, 0.28, null]}, "highest_power_factor_over_relaxation_time_1e10_W_per_m_K2_s": {"300 K": 2.1, "600 K": 5.6, "900 K": 11}, "doping_at_that_power_factor_per_cm3": {"300 K": 1e+19, "600 K": 3e+19, "900 K": 3e+20}, "seebeck_coefficient_at_that_power_factor_microvolt_per_K": {"300 K": -134, "600 K": -137, "900 K": -73}, "with_a_coefficient_of_at_least_100_microvolt_per_K": {"highest_power_factor_over_relaxation_time_1e10_W_per_m_K2_s": {"900 K": 10}, "doping_at_that_power_factor_per_cm3": {"900 K": 7e+19}, "seebeck_coefficient_at_that_power_factor_microvolt_per_K": {"900 K": -132}}, "gap_of_these_bands_eV": 2.56}, "structure": {"cell": {"a": 5.307, "c": 11.192}, "sites": [["Ag", "2a", 0, 0, 0], ["Cu", "2b", 0, 0, 0.5], ["Al", "4d", 0, 0.5, 0.25], ["S", "8i", 0.2329, 0.2329, 0.3651]], "relaxed_in": "r²SCAN", "starting_structure": "a calculated one from the Alexandria database"}, "ground_state": {"method": "r²SCAN", "program": "dft", "energy_above_hull_meV_per_atom": 39, "magnetic_order": "none"}, "notes_on_the_results": {"notes": ["The bands are r²SCAN's, corrected by a fit to HSE06's own levels at 56 k-points. Near the edges the fit misses a point that is left out of it by about 2 meV, on average.", "The bands have a gap of 2.56 eV, against a gap of 1.80 eV in r²SCAN with spin–orbit coupling.", "Within 0.3 eV of their bottom, the conduction bands have minima at Γ (one valley).", "A null Seebeck coefficient at one doping is where the Fermi level would lie over 0.5 eV beyond the gap, which wasn't calculated.", "The highest power factor is sought among the dopings of 10¹⁷ to 10²¹ per cm³ that give the coefficient the carriers' own sign, and leave the Fermi level within 0.5 eV of the gap. At 900 K it is still rising at one of those limits. At 900 K its coefficient is under 100 μV/K in size, so the carriers' own conduction of heat would leave a poor thermoelectric."]}, "run_times": {"this_property": ["r²SCAN+SOC single point with band energies, 2 runs (8 atoms, 75 k-points): 11 s (bands at 30 k-points) and 16 s (bands at 79 k-points) on 16 vCPUs (AMD EPYC).", "r²SCAN+SOC single point with band energies, 4 runs (8 atoms, 75 k-points): from 15 s (bands at 10 k-points) to 25 s (bands at 19 k-points) on 4 vCPUs, summing to 73 s.", "Gaussian-process model of a hybrid's correction to the bands, 3 runs: 1 to 2 s each on 4 vCPUs (AMD EPYC), summing to 5 s.", "HSE06+SOC single point with band energies, 2 runs (8 atoms, 32 k-points, light settings): 71 s (bands at 20 k-points) and 99 s (bands at 28 k-points) on 16 vCPUs (AMD EPYC).", "BoltzTraP2, band interpolation and Boltzmann transport (8 atoms, 14 bands, 127 irreducible k-points): 5 s on 4 vCPUs (AMD EPYC).", "BoltzTraP2, band interpolation and search for valleys (8 atoms, 14 bands, 127 irreducible k-points): 2 s on 4 vCPUs (AMD EPYC).", "Together these used 58 vCPU-minutes."]}}